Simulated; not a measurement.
{"formula": "Ag2Co3F8", "space_group": "C2/m", "property": "orbital make-up of the electronic states", "method": {"name": "r²SCAN+U (U = 2.3 eV on Co), with Löwdin's projections of the states", "program": "our DFT code", "known_error": "In our tests on eleven compounds of Cr to Ni, VASP's U, which acts on other orbitals than our DFT code's, gave the d states 1 to 9 points more of the valence edge, in one made the lowest empty state another band's, and moved the d states' centre up by up to 0.4 eV and the anion's p down by up to 0.6 in the five where those were compared, while another choice of orbitals often changes a share by 10 to 60% of itself."}, "notes": ["Our DFT code projects the states on free atoms' orbitals, made orthogonal by Löwdin's method, and our own script averages over energy, so counts and shares are approximate.", "A shell's centre is the mean energy of the middle 80% of its filled states, over all its element's atoms, and its marks are the means around their 10% and 90% points. Its count includes its share of the bonds, so a formally empty shell has one too.", "What a shell has below the lowest energy that is counted, as in the 2s bands of N, O and F, is left out, so its count can be short.", "Energies are from the valence-band top, and states are counted down to −12 eV. A shell may have gaps between its marks, so its centre is a mean and needn't be a level. Weight in a distant band can pull a mark far out, and the centre too.", "The U lowers the filled states of the shell that it acts on and raises the empty ones, so these figures depend on its size.", "The shares of the highest filled and the lowest empty state are means over any states that are degenerate with them. Those within 0.3 eV can differ, since a flatter band nearby can outweigh that state.", "The remaining notes are on the crystal's structure and ground state.", "In our tests on five chlorides and bromides, the gap in r²SCAN with a U was up to 1.5 eV too narrow. We have tested no fluoride, whose gap may be several eV too narrow.", "r²SCAN+U can choose the wrong magnetic order, or give one to a crystal that really has none."], "caution": "Some of these results are doubtful; see the notes after them.", "values": {"filled_shells": {"Ag 4d": {"electrons_per_atom": 9.9, "centre_eV": -1.15, "lower_mark_eV": -2.8, "upper_mark_eV": -0.4}, "Co 3d": {"electrons_per_atom": 7.1, "centre_eV": -2.47, "lower_mark_eV": -5.7, "upper_mark_eV": -0.4}, "F 2p": {"electrons_per_atom": 5.7, "centre_eV": -4.29, "lower_mark_eV": -5.9, "upper_mark_eV": -1.9}}, "shares_within_0.3_eV_of_the_valence_band_top_percent": {"Co 3d": 44, "Ag 4d": 36, "F 2p": 19, "the rest": 1}, "shares_within_0.3_eV_of_the_conduction_band_bottom_percent": {"F 2p": 3, "Ag 4d": 1, "Co 3d": 1, "the rest": 94}, "shares_of_the_highest_filled_state_percent": {"Co 3d": 45, "Ag 4d": 33, "F 2p": 22, "the rest": 1}, "shares_of_the_lowest_empty_state_percent": {"Ag 4d": 2, "F 2p": 1, "the rest": 97}, "other_spins_edge_below_the_valence_band_top_eV": 0.16, "other_spins_edge_above_the_conduction_band_bottom_eV": 0.15, "top_and_bottom_have_opposite_spins": true}, "structure": {"cell": {"a": 10.75, "b": 6.272, "c": 5.4, "beta": 93.64}, "sites": [["Ag", "4i", 0.2811, 0, 0.9797], ["Co", "2a", 0, 0, 0], ["Co", "4h", 0, 0.2548, 0.5], ["F", "4i", 0.0975, 0, 0.6758], ["F", "4i", 0.3969, 0, 0.3561], ["F", "8j", 0.0978, 0.226, 0.1914]], "relaxed_in": "r²SCAN+U (U = 2.3 eV on Co)", "starting_structure": "a calculated one from the Alexandria database"}, "ground_state": {"method": "r²SCAN+U", "program": "our DFT code", "energy_above_hull_meV_per_atom": 62, "magnetic_order": "ferromagnetic", "kind_of_order_is_decided_in_this_method": false}, "notes_on_the_results": {"notes": ["The rest of the states lies in shells that aren't named, such as most elements' outer s, or in no orbital, as between the atoms. At the conduction-band bottom it is so large that the named shells are a poor description. Most metals' empty p shells aren't projected on, so their neighbours' counts and shares take in part of that weight.", "The remaining notes are on the crystal's structure and ground state.", "The magnetic order is undecided, since the lowest states are too close to rank with confidence.", "The gap depends on the order: in r²SCAN+U and on the same k-points, another state, with opposed spins and no net moment, has a gap that is 0.08 eV wider.", "The electrons with a U may settle in several states, and this is the lowest that a search found in this cell."]}, "run_times": {"this_property": ["Our DFT code, r²SCAN+U single point with density of states (13 atoms, 5×5×5 k-mesh, 1,100-point k-mesh for the density of states, spin-polarised): 70 s on 16 vCPUs (AMD EPYC)."]}}